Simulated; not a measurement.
{"formula": "Bi2Se3", "space_group": "P2_1/m", "property": "band gap under pressure", "method": {"name": "r²SCAN+rVV10, from cells of slightly less and more volume with the shape and atoms relaxed, at 0 K", "program": "dft", "known_error": "In our tests of r²SCAN on nine mostly stiff crystals without moments, the gap's dE/d ln V was on average 1.0 eV from the measured one and its dE/dP 7 meV per GPa, though a soft crystal's error per GPa can be many times that."}, "notes": ["The remaining notes are on the crystal's structure and ground state.", "Without spin–orbit coupling, the gap in r²SCAN+rVV10 of a compound of Pb, Bi or Po can be far wider than the real one, as it is in PbTe and Bi₂Te₃.", "With spin–orbit coupling a gap in r²SCAN+rVV10 is usually too narrow, so it needn't be nearer the real one than the gap without."], "caution": "Some of these results are doubtful; see the notes after them.", "structure": {"cell": {"a": 7.2, "b": 4.139, "c": 10.261, "beta": 88.39}, "sites": [["Bi", "2e", 0.0953, 0.25, 0.1455], ["Bi", "2e", 0.747, 0.25, 0.5175], ["Se", "2e", 0.0756, 0.25, 0.6666], ["Se", "2e", 0.4246, 0.25, 0.329], ["Se", "2e", 0.752, 0.25, 0.0148]], "relaxed_in": "r²SCAN+rVV10", "starting_structure": "a calculated one from the Alexandria database"}, "values": {"gap_slope_with_pressure_meV_per_GPa": -83.2, "gap_slope_with_log_volume_eV": 2.06, "least_direct_gap_slope_with_log_volume_eV": 2.74, "hydrostatic_bulk_modulus_GPa": 24.8}, "measured": ["Measured on Bi2Se3 (rhombohedral tetradymite, R-3m): bulk modulus 53 GPa (300 K, high-pressure powder XRD).", "Measured on Bi2Se3 (R-3m): bulk modulus 32.9 GPa (powder, equation-of-state fit)."], "ground_state": {"method": "r²SCAN+rVV10", "program": "dft", "energy_above_hull_meV_per_atom": 13, "band_gap_eV": 1.12, "band_gap_with_spin_orbit_eV": 0.53, "magnetic_order": "none"}, "notes_on_the_results": {"notes": ["With 2% less and more volume (steps of 0.02 in ln V), and the shape and atoms relaxed, the pressure changes by +0.54 and −0.45 GPa, which is a bulk modulus of 24.8 GPa. Each 1% of volume changes a by 0.60%, b by 0.15% and c by 0.24%, and the angles too.", "The r²SCAN+rVV10 gap changes by −43 meV when squeezed and by +40 meV when stretched, so dE/d ln V is 2.06 eV and dE/dP is −83.2 meV per GPa.", "The least direct gap changes by −56 meV when squeezed and by +53 meV when stretched, so its dE/d ln V is 2.74 eV and its dE/dP is −110.4 meV per GPa.", "Spin–orbit coupling more than halves the gap in r²SCAN+rVV10, so these values, which leave it out, may be far off.", "The remaining notes are on the crystal's structure and ground state.", "The crystal lies 13 meV per atom above another structure of this formula, a measured one (COD 9011965) in space group R-3m."]}, "run_times": {"this_property": ["r²SCAN+rVV10 relaxation in a fixed cell, 7 runs (10 atoms, 126 k-points): from 13 s to 31 s (both of those: 5 steps) on 16 vCPUs (AMD EPYC), summing to 2.5 min.", "r²SCAN+rVV10 single point with band energies, 3 runs (10 atoms, 36 k-points): from 8 s (bands at 50 k-points) to 10 s (bands at 49 k-points) on 16 vCPUs (AMD EPYC), summing to 28 s.", "Together these used 47 vCPU-minutes."]}}